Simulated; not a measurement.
{"formula": "SrCoRuAs2", "space_group": "I-4m2", "property": "optical response and colour of a metal", "method": {"name": "r²SCAN", "program": "dft", "known_error": "In our tests on 21 metals, its reflectance near 633 nm missed the measured one by 4 percentage points in the median, but by 19 to 28 in copper, TiN and AuAl₂, and in an earlier test by 38 in VN."}, "notes": ["The spectrum is that of independent particles, without local fields or spin–orbit coupling. The free electrons' damping isn't calculated, but taken as 0.1 eV. The transitions between bands are smeared by 0.1 eV, and their lifetimes, which would smooth peaks and dips, are left out.", "A reflectance is a flat surface's at normal incidence, and the colour is that of its mirror reflection in daylight. They and ε are means over polarisations. The film is free-standing and has that mean ε, and the sunlight is AM1.5G. The sphere is far smaller than the wavelength, and a value for a range is a mean over photon energy. The dip is the lowest clear local minimum from 390 to 750 nm, and its place is only rough.", "The lowest plasmon is taken as the first energy at which ε₁ rises through zero with an ε₂ under 2, or under 5 if that zero is sharp. The strongest peak of energy loss can lie far higher. Over 8 eV ε₁ often grazes zero, so the plasmon can be many eV wide, and another zero could have counted. Its energy hasn't been tested against measurement.", "The remaining notes are on the crystal's structure and ground state.", "r²SCAN puts the magnetic metals Cr, Fe and Co too low in energy beside many of their compounds, so one that has been made can seem unstable, most of all where that element is among its competing phases."], "structure": {"cell": {"a": 3.969, "c": 12.112}, "sites": [["Sr", "2a", 0, 0, 0], ["Co", "2c", 0, 0.5, 0.25], ["Ru", "2d", 0, 0.5, 0.75], ["As", "4e", 0, 0, 0.3568]], "relaxed_in": "r²SCAN", "starting_structure": "a calculated one, made by putting other elements into a structure from the Materials Project or the Crystallography Open Database and relaxing it with the learned potential PET-OMat"}, "values": {"unscreened_plasma_energy_of_free_electrons_eV": 3.23, "least_unscreened_plasma_energy_over_polarisations_eV": 2.27, "polarisation_of_plasmon_and_onset": "across c", "lowest_plasmon_eV": 15.58, "interband_onset_eV": null, "reflectance_percent": {"450 nm": 37, "550 nm": 45, "633 nm": 47, "650 nm": 47}, "permittivity_at_633_nm": {"ε1": 1.3, "ε2": 17}, "dip_in_reflectance": {"wavelength_nm": 410, "reflectance_percent": 33}, "interband_ε2": {"0.5 eV": 20, "0.75 eV": 14, "1 eV": 23, "1.25 eV": 24, "1.5 eV": 21, "2 eV": 16, "3 eV": 7.0, "5 eV": 8.5}, "colour_CIELAB": {"L*": 73, "a*": -1, "b*": 9, "C*": 9}, "sunlight_absorbed_by_an_opaque_piece_percent": 51, "daylight_through_a_10_nm_film_percent": 31, "width_of_hyperbolic_range_eV": 0.0, "absorption_of_a_small_sphere_in_water_um2_per_um3": {"400 to 700 nm": 19, "700 to 1350 nm": 6.7}, "mean_interband_ε2_from_800_to_2500_nm": 20}, "ground_state": {"method": "r²SCAN", "program": "dft", "energy_above_hull_meV_per_atom": 21, "magnetic_order": "none"}, "notes_on_the_results": {"notes": ["The free electrons' plasma energy is 3.23 eV (3.6 across c and 2.3 along c). The plasmon is given for light polarised across c, where the crystal conducts best. That polarisation's ε₁ first rises through zero at 0.66 eV, but with an ε₂ of 12 that is too damped to count as a plasmon. The lowest zero that is sharp, or has little loss, is the plasmon at 15.58 eV. By axis, the lowest plasmons are: none under 8 eV (a zero at 0.66 eV is too damped) across c and 7.81 eV (a zero at 0.39 eV is too damped) along c.", "Up to 8 eV, the mean ε₂ of the transitions between bands has local peaks of 24 at 1.2 eV and 8.5 at 5.0 eV. For light polarised across c, the ε₂ of the transitions between bands is already over 1 at 0.3 eV, the lowest energy that is looked at, so no onset is given. A clear window, in which it stays under 1 just above the plasmon, is looked for only where the plasmon lies under 5 eV.", "At 633 nm, by axis, ε is 1.6 + 22i across c and 0.68 + 7.0i along c. Depending on the polarisation, it reflects 54% across c and 34% along c, a contrast of 20 points.", "The absorption of a small sphere of it in water has no strong, clear peak between 0.5 and 5 eV, but rises to 52 μm² per μm³ by 5 eV. The sphere's plasmon needs ε₁ near −3.5 and a small ε₂.", "From 5.78 eV to 7.80 eV, ε₁ is negative for one polarisation and positive for another, and that is the widest of several such stretches. But to count as hyperbolic it has to be larger in size than ε₂ in both, and no such range is 0.05 eV wide. Within that stretch it comes nearest at 6.90 eV, where ε is 1.4 + 4.4i across c and −2.1 + 6.3i along c."]}, "run_times": {"this_property": ["r²SCAN single point with independent-particle optics (5 atoms, 800 k-points, 400-point k-mesh for the optics, 82 bands, k·p interpolation between the k-points): 53 s on 4 vCPUs (AMD EPYC)."]}}